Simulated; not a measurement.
{"formula": "Ag2BO2F", "space_group": "Cmcm", "property": "refractive index and optical absorption", "method": {"name": "r²SCAN by independent particles, moved to HSE06's gap, without excitons, local fields, phonons or spin–orbit coupling", "program": "dft", "known_error": "In our tests on 54 crystals with direct gaps over 1.2 eV, it missed the refractive index measured below the gap by 3% on average, while Abbe numbers were about a quarter too high, and absorption near the edge was often only half the measured."}, "notes": ["The onsets share the error of HSE06's gap. In our tests on 80 compounds of Cu or Ag, HSE06 missed the measured gap by 0.35 eV on average, and was usually too narrow.", "The remaining notes are on the crystal's structure and ground state.", "r²SCAN puts Cu's and Ag's filled d levels too high, so such a compound's gap is typically 0.8 to 1.5 eV too narrow, and can close."], "structure": {"cell": {"a": 10.316, "b": 6.307, "c": 5.518}, "sites": [["Ag", "8g", 0.2232, 0.072, 0.25], ["B", "4c", 0, 0.6919, 0.25], ["O", "8g", 0.1169, 0.7857, 0.25], ["F", "4c", 0, 0.4723, 0.25]], "relaxed_in": "r²SCAN", "starting_structure": "a calculated one from the Alexandria database"}, "values": {"refractive_index_at_long_wavelengths": 1.82, "electronic_permittivity": 3.3, "refractive_index_at_589_nm": 1.86, "refractive_index_at_589_nm_by_polarisation": {"along a": 1.83, "along b": 1.88, "along c": 1.87}, "birefringence_at_long_wavelengths": 0.045, "birefringence_at_589_nm": 0.047, "abbe_number": null, "onset_of_direct_absorption_at_1_per_μm_eV": 3.32, "onset_above_band_gap_eV": 0.63, "onset_of_direct_absorption_at_10_per_μm_eV": 5.13, "direct_absorption_at_589_nm_per_μm": 0, "efficiency_of_an_ideal_solar_cell_0.5_μm_thick_by_direct_absorption_percent": 2.7}, "ground_state": {"method": "r²SCAN", "program": "dft", "energy_above_hull_meV_per_atom": 89, "magnetic_order": "none"}, "notes_on_the_results": {"notes": ["Every transition is moved up by 1.13 eV, which makes the least direct gap 2.69 eV, as in HSE06. That is also its band gap.", "The transition across r²SCAN's least direct gap, at Γ, is forbidden or nearly so: its Kane energy 2|p|²/m is under 0.01 eV. No transition at that point up to 3.0 eV higher has a mean Kane energy of 1 eV.", "Direct absorption that is under 1 per μm, but can still matter in a thick piece, begins at the least direct gap of 2.69 eV.", "Some polarisation reaches 1 per μm at 3.25 eV, and at 4.44 eV all of them do, a spread of 1.19 eV. By axis, it is first reached at 3.25 eV along a, 3.92 eV along b and 4.44 eV along c.", "Up to 10 eV, the mean ε₂, smoothed, has peaks of 3.9 at 6.6 eV and 3.2 at 7.8 eV.", "The mean index rises by 0.0343 from 656 to 486 nm, for an Abbe number of 25.0, which doesn't count, since the crystal absorbs at or near those wavelengths.", "Sunlight (AM1.5G) offers 4.1 mA/cm² above the band gap of 2.69 eV, of which a film 500 nm thick on a mirror, with no reflection at its front, absorbs 1.2. With only the radiative loss of a perfect absorber with that gap, a film's efficiency would be 2.7%."]}, "run_times": {"this_property": ["HSE06 single point (12 atoms, 60 k-points): 16 s on 16 vCPUs (AMD EPYC).", "r²SCAN single point with independent-particle optics, 2 runs (12 atoms, 90 k-points): 8 s (1 k-point for the optics, 18 empty bands) and 68 s (39 empty bands) on 4 vCPUs (AMD EPYC).", "Together these used 9.3 vCPU-minutes."]}}